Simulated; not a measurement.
{"fragment": "CH3", "formula": "CH3", "covered_by": "F*, 21 in the cell, or 16.9 a nm²", "face": "tetragonal MoSi₂(112)", "about": "Part of a network of reactions for the thermal atomic layer deposition of MoSi2 on itself. The slab was cut from the crystal at rev-vdW-DF2's lattice (a = 3.215, c = 7.867 Å), and is 8.3 Å thick, with its lowest 57% of atoms held and Si outermost. In rev-vdW-DF2 it had the lowest surface energy of 19 endings of 9 low-index faces that aren't polar, each in its smallest cell, at chemical potentials midway between those of the film's equilibria with its two neighbouring solids. In rev-vdW-DF2's tests of this slab with Cl, CO and an adatom, a finer k-mesh than the energies' moved an energy of adsorption by up to 0.02 eV (1.8%), a wider cell (where the site was the same) by 0.03 eV (2.3%), and more held layers by 0.09 eV (7.4%), where the percentages are of those energies' mean size. Its outer atoms shift off their symmetric places, in patterns that lie within 0.02 eV a cell of one another. The film is taken to be this form of the crystal, though it may grow in another, or be amorphous.", "method": "Plane-wave PAW DFT in our DFT code. rev-vdW-DF2 made the structures and vibrations, from starts that learned potentials proposed, and r²SCAN+rVV10, optB88-vdW and RPBE are single points on those structures. optB88-vdW is close kin to rev-vdW-DF2, so their agreement shows little. RPBE has no dispersion, so it binds large fragments too weakly, to the slab and to each other. A star marks what is adsorbed. Energies are electronic, with no zero-point energy unless they say so. PET-MAD ran with D3 dispersion. The slab is Mo24Si60, with its lowest 48 atoms held, in a cell of 1.24 nm² by 25 Å, with a dipole correction. Its k-mesh is 2×2 shifted for structures and 3×3 for energies, which are extrapolated from a Gaussian smearing of 0.2 eV. Each energy had a search for lower electronic states. rev-vdW-DF2's also tested for a magnet, and the other methods have spin only where it found one. In a bond or a structure the slab's atoms are marked (s) and the layer's (l), and z is from the slab's highest atom under the layer alone. Atoms count as bonded within 1.22 times the sum of their covalent radii plus 0.1 Å, and hollows of different stacking aren't told apart. Wavenumbers are with the slab held still, so by the reduced mass the stretch of a bond to one of its atoms is too low, by up to about half where that atom is much the lighter. The layer is held still too, so the stretch of a heavy atom's bond to one of its light atoms can be several times too low. The layer's copies are spectators, and whatever the equation names is added to them. Every structure has that same count, which stay whole on the slab but are arranged anew, and its energy is taken against the layer alone, as its own search arranged it, which needn't be the lowest way. What is added can squeeze the spectators into the rest of a small cell, which can cost more than on a wide face at this coverage. Only a metal atom that is added, bare or in a complex, may bond to spectators, and not if one of its ligands is their like. Any other bond to one counts as another species, and so as another step. Whether such a layer would form, or last at a process's temperature, isn't tested here.", "the_layer_alone_in_rev-vdW-DF2": {"copies_by_their_bonds": {"F to 1 Si": 11, "F to 2 Si": 6, "F to 1 Mo and 1 Si": 4}, "it_rebuilds_the_face": "It moves atoms of the slab by up to about 1.4 Å."}, "known_errors": ["Against 9 binding energies of H, O and small molecules on Ru, Rh and Ir, derived from measurements, the mean absolute error was 0.33 eV (29% of the mean size) in rev-vdW-DF2, 0.49 (43%) in r²SCAN+rVV10, 0.33 (29%) in optB88-vdW and 0.29 (25%) in RPBE. In rev-vdW-DF2, all of them were too strong. RPBE's error is mostly that of NH₃ and two alkanes, which it binds too weakly or not at all. In rev-vdW-DF2, 7 differences between them of over 0.2 eV (0.61 on average) were 25% off, and 100% had the right sign. So rev-vdW-DF2 missed our pass mark (0.2 eV and 25%, with differences under 50% off and 85% right in sign). Trends between faces are barely tested. No measured case had a halogen, a precursor or a large ligand, or was on Mo or a compound.", "That check is of clean faces. Among spectators only two values were checked, water's binding among O on Ru and CO's barrier to burning among O on Rh (with 0.44 of a layer, against the measured 0.5), and the mean absolute error was 0.18 eV (20% of the mean size) in rev-vdW-DF2, 0.33 (37%) in r²SCAN+rVV10, 0.18 (21%) in optB88-vdW and 0.27 (30%) in RPBE. These are too few for a pass.", "A lower arrangement may exist. A fragment that is no step's reactant has seldom had such a start.", "Of 161 random states and tops on covered faces, a search twice as long from another seed found one lower by over 0.1 eV for 29 (18%), by 1.12 eV at most, and only a higher one for 25. It found one for 1 of the 2 that had none.", "In 14 random cases with no spin in the narrower cells, VASP's r²SCAN+rVV10 gave the saddles' heights over their two ends within 0.008 eV of this program's on average (1.0% of their mean size), and 0.04 eV at worst."], "search": "The learned potential PET-MAD relaxed 124 starts, and then 64 changes to the lowest. Some were set aside, as one of the slab's atoms left its site (33 starts); it bonded to a spectator (6 starts); a spectator rose out of contact with the slab (5 starts). Another learned potential relaxed the lowest again. DFT relaxed 2 of the proposed structures.", "reaction": "CH3(g) → CH3*", "its_energy_eV": {"covered": {"rev-vdW-DF2": -1.78, "r²SCAN+rVV10": -1.84, "optB88-vdW": -1.88, "RPBE": -1.06, "range": "0.82 eV, 50% of their mean size (0.10 eV without RPBE)", "signs": "agree"}, "clean": {"rev-vdW-DF2": -2.84, "r²SCAN+rVV10": -2.8, "optB88-vdW": -2.82, "RPBE": -2.48}}, "rise_from_the_clean_face_eV": {"rev-vdW-DF2": 1.06, "r²SCAN+rVV10": 0.96, "optB88-vdW": 0.94, "RPBE": 1.43, "range": "0.49 eV, 45% of their mean size (0.12 eV without RPBE)", "signs": "agree"}, "in_rev-vdW-DF2": {"bonded": "C to 1 Si", "bonded_on_the_clean_face": "C to 1 Si", "bonds_to_the_slab_Å": {"C1–Si(s)": [1.88]}, "own_bonds_Å": {"C1–H2": 1.09, "C1–H3": 1.1, "C1–H4": 1.1}, "bader_charge_e": -0.52, "bader_charges_e": {"C1": -0.72, "H2": 0.08, "H3": 0.07, "H4": 0.05}, "work_function_eV": {"the_layer_alone": 6.63, "with_it": 6.39}, "to_the_nearest_spectators_Å": ["H2–F(l) 2.26", "H3–F(l) 2.42", "H4–F(l) 2.66"], "structure_Å": "C1 0.00 0.00 1.25; H2 -0.25 0.93 1.77; H3 0.99 -0.33 1.58; H4 -0.74 -0.77 1.51; Si(s) 0.03 0.27 -0.61; F(l) -0.14 2.95 0.75; F(l) 3.29 -0.20 0.80; F(l) 0.08 -3.14 0.62"}, "notes_on_the_results": {"doubts": ["CH3*, with the layer, moves an atom of the slab by about 1.48 Å, so it doesn't simply lie on the face as that was cut."]}, "run_times": ["a search for a fragment's layers with the learned potential PET-MAD (113 atoms): 2,383 s on 16 vCPUs (AMD EPYC).", "anneals by molecular dynamics, and relaxations with a learned potential, and not DFT (105 atoms): 128 s on one shared H100.", "relaxations with a learned potential, and not DFT, 2 runs (105 to 109 atoms): 1 to 2 s each on one shared H100.", "rev-vdW-DF2 relaxation of a slab in our DFT code, 7 runs (105 to 109 atoms): 60 to 157 s each on 16 vCPUs (AMD EPYC).", "rev-vdW-DF2 single point on a slab in our DFT code, with a search for lower electronic states, 3 runs (105 to 109 atoms): 41 to 296 s each on 16 vCPUs (AMD EPYC).", "a search for a fragment's poses with the learned potential PET-MAD (88 atoms): 159 s on 16 vCPUs (AMD EPYC).", "a search for a fragment's poses among spectators with the learned potential PET-MAD (109 atoms): 1,295 s on 16 vCPUs (Intel Xeon).", "r²SCAN+rVV10 single point on a slab in our DFT code, with a search for lower electronic states, 2 runs (105 to 109 atoms): 104 to 156 s each on 16 vCPUs (AMD EPYC).", "optB88-vdW single point on a slab in our DFT code, with a search for lower electronic states, 2 runs (105 to 109 atoms): 36 to 81 s each on 16 vCPUs (AMD EPYC).", "RPBE single point on a slab in our DFT code, with a search for lower electronic states, 2 runs (105 to 109 atoms): 29 to 33 s each on 16 vCPUs (AMD EPYC).", "rev-vdW-DF2 force constants of an adsorbate by finite differences in our DFT code (109 atoms): 250 s on 16 vCPUs (AMD EPYC)."]}